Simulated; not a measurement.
{"formula": "Th2OsZn", "space_group": "P2_1/m", "property": "electric field gradients and quadrupole couplings", "method": {"name": "r²SCAN", "program": "dft", "known_error": "These runs use's own PAW data, which differ from the ground state's."}, "notes": ["The gradients are for atoms at rest. Vzz is the tensor's principal value of largest size. A coupling is the size of eQVzz/h, for the isotope's tabulated quadrupole moment Q (Stone, IAEA, INDC(NDS)-0833, 2021). A site's number counts its element's sites in the structure's order.", "Spin–orbit coupling is left out, which can move the gradients at and beside Th and Os. In our tests it moved some heavy elements' by next to nothing, and Bi's in Bi₂Se₃ by over half."], "caution": "Some of these results are doubtful; see the notes after them.", "structure": {"cell": {"a": 6.067, "b": 4.276, "c": 8.058, "beta": 110.7}, "sites": [["Th", "2e", 0.2229, 0.25, 0.4486], ["Th", "2e", 0.2251, 0.25, 0.9171], ["Os", "2e", 0.6831, 0.25, 0.2861], ["Zn", "2e", 0.6505, 0.25, 0.7884]], "relaxed_in": "r²SCAN", "starting_structure": "a calculated one from the Open Quantum Materials Database"}, "values": {"sites": {"Th1": {"Vzz_1e21_V_per_m2": -10.9, "asymmetry": 0.49, "isotope": "229Th", "quadrupole_coupling_size_MHz": 822, "highest_NQR_line_MHz": 237}, "Th2": {"Vzz_1e21_V_per_m2": -13.0, "asymmetry": 0.64, "isotope": "229Th", "quadrupole_coupling_size_MHz": 976, "highest_NQR_line_MHz": 274}, "Os": {"Vzz_1e21_V_per_m2": 25.0, "asymmetry": 0.95, "Vzz_axis": "along c", "isotope": "189Os", "quadrupole_coupling_size_MHz": 520, "highest_NQR_line_MHz": 297}, "Zn": {"Vzz_1e21_V_per_m2": 4.73, "asymmetry": 0.71, "isotope": "67Zn", "quadrupole_coupling_size_MHz": 13.9, "highest_NQR_line_MHz": 3.87}}}, "ground_state": {"method": "r²SCAN", "program": "dft", "energy_above_hull_meV_per_atom": 36, "magnetic_order": "none"}, "notes_on_the_results": {"notes": ["By Löwdin's projections in the DFT code, Os's d orbitals hold 7.13 electrons, and dxy + dx²−y² − (dxz + dyz)/2 − dz² is 0.00, with z along the axis of Vzz. These counts move charge from anions to cations, so they compare only between sites with like neighbours, and to about 0.03 electron. A positive imbalance makes Vzz more positive, but uneven p orbitals, which aren't counted, often outweigh it.", "At Th1, Th2 and Zn, a coarser mesh of k-points may change the gradient by up to a quarter, or by 0.04 × 10²¹ V/m² where it is small.", "We haven't compared a gradient at Th1, Th2 and Os with measurement, so the known error doesn't cover it.", "Where the asymmetry is near 1, Vzz's sign and axis say little."]}, "run_times": {"this_property": ["r²SCAN single point with electric field gradients (8 atoms, 2,112 k-points): 2.3 min on 16 vCPUs (Intel Xeon).", "r²SCAN single point with electric field gradients on a coarser k-mesh as a check (8 atoms, 972 k-points): 62 s on 4 vCPUs (Intel Xeon).", "r²SCAN single point (8 atoms, 480 k-points): 19 s on 16 vCPUs (Intel Xeon).", "Together these used 45 vCPU-minutes."]}}